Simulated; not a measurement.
{"title": "GaCl₃(g) → GaCl₂* + Cl*, at the two atoms of one dimer (bare Ga and bare P) on GaP(001)-2×4 with mixed dimers", "sort": "dissociative adsorption", "process": "epitaxy on GaP from the vapour, or its doping, pretreatment or contamination", "equation": "GaCl₃(g) → GaCl₂* + Cl*", "surface": "GaP(001)-2×4 with mixed dimers: one Ga–P dimer on a whole layer of paired Ga atoms. It is clean. The site is the two atoms of one dimer (Ga and P), which are bare. In the equation, * marks a group on the surface.", "molecules": ["gallium trichloride"], "series": [{"series": "dissociative adsorption, as the crystal changes (reaction: GaCl₃(g) → GaCl₂* + Cl*; face: (001)-2×4 with mixed dimers; cover of the other sites: none; site: the two atoms of one dimer)", "what_changes": "the crystal", "here": "GaP, at the two atoms of one dimer (bare Ga and bare P)"}, {"series": "dissociative adsorption, as the reaction changes (crystal: GaP; face: (001)-2×4 with mixed dimers; cover of the other sites: none; at the two atoms of one dimer (bare Ga and bare P))", "what_changes": "the reaction", "here": "GaCl₃(g) → GaCl₂* + Cl*"}, {"series": "dissociative adsorption, as the face changes (reaction: GaCl₃(g) → GaCl₂* + Cl*; crystal: GaP; cover of the other sites: none)", "what_changes": "the face", "here": "(001)-2×4 with mixed dimers, at the two atoms of one dimer (bare Ga and bare P)"}], "method": {"slab": "The slab has 7 atomic layers, and was built at the bulk's r²SCAN+rVV10 lattice constants. Its lowest two layers are held, as is the underside's ending of H on three dangling bonds in four. The top's reconstruction and cover were chosen, and weren't tested against others. For this record DFT relaxed all but the 56 held atoms of the slab's 124 (Ga₅₀P₅₀H₂₄), in a periodic cell of 15.38 by 15.38 Å at 90° (2.36 nm²) that is 25 Å high. Any DFT that went into making the slab beforehand, as for its lattice constants, was done in our DFT code, another plane-wave PAW code.", "dft": "Plane-wave PAW DFT in VASP 6.6.1, with a cutoff of 500 eV, the single k-point (0.25, 0.25), Gaussian smearing of 0.02 eV and a dipole correction. Each gas is one molecule in a box, at the same cutoff. The PAW datasets are VASP's Cl_h, Ga_d, H_GW and P_h, whose projectors are applied in real space on slabs. Structures were converged on r²SCAN+rVV10's own forces, to 0.03 eV/Å unless a doubt says otherwise, by our optimiser, in which a learned potential only chooses the next point. Each energy is then a single point from a fresh start, with its total moment held at a whole number. Where a closed shell on a slab had orbitals that polarise easily, or a narrow gap, a start with opposed moments was tried too, and a triplet if that won, if the gap was narrow or, in r²SCAN+rVV10, if one atom had filled and empty levels close together. A molecule with a small gap was tried at other total moments. Other methods began from r²SCAN+rVV10's moments, and on a slab kept an open shell's total. The lowest state is given, and that search can miss a lower one. The values in HSE06-D3(BJ), rev-vdW-DF2 and RPBE are such single points on r²SCAN+rVV10's structures, and not those methods' own minima or saddles. RPBE has no dispersion term, so can put a state that dispersion binds, as it does a large adsorbed molecule, far too high. Short launches in RPBE start each run, seed its spins, and print the charges of r²SCAN+rVV10's orbitals, which they then hold still. Their energies and forces, of which VASP can warn, aren't used.", "search": "Paths were searched with the potential PET-MAD (PET-MAD-S 1.6, learned from r²SCAN without spin), with D3(BJ) added. From 2 choices of reacting atoms it relaxed 112 poses with the bonds half made, tried to climb from 21 of them to saddles, and drove the bonds from 26 other starts, and found 26 paths, repeats included. The choices were of these sorts: GaCl₂ goes to the Ga atom and Cl to the P atom; GaCl₂ goes to the P atom and Cl to the Ga atom. One of the lowest paths was then tried in DFT. Each saddle has a negative curvature in DFT, and was followed down on both sides. A lower path, or another reaction altogether, may exist. Any barrier between the gas and the path's start wasn't searched for in DFT.", "zero_point_terms": "They are harmonic, from the vibrations of 10 atoms at and around the reacting bonds, with all the others held. Each is for r²SCAN+rVV10's own states, and needn't suit a method whose value is between others. DFT's are from central differences of 0.03 Å, which soften the turning of an X–H, so that a free H₂'s or HF's reads up to about 200i cm⁻¹. "}, "known_errors": ["This sort of step missed our check against measurements. Against 3 measured activation energies of hydrides' and HCl's sticking on Si(001) and Ge(001), with zero-point terms added and the lowest of our mechanisms for each, r²SCAN+rVV10 was off by 0.33 eV on average (98% of their mean size), and too low in each. On the same structures the error was 0.26 eV (77%) in HSE06-D3(BJ), 0.21 eV (62%) in rev-vdW-DF2, 0.19 eV (57%) in RPBE. An apparent activation energy of sticking is only a rough measure of the saddle's energy from the gas. These checks, and any counts of repeated searches, are from calculations in our DFT code, another code. On our DFT code's structures for 81 cases, VASP's barriers and energies differed from that code's by a mean 0.016 eV in r²SCAN+rVV10 (1.4% of their mean size), by 0.009 eV or less in HSE06-D3(BJ) and RPBE (under 1%), and by 0.031 eV in rev-vdW-DF2 (3%). In the 38 quickest of 64 cases that were repeated whole, r²SCAN+rVV10's values differed by a median 0.013 eV (1%). But three of those searches ended with another path or site, and had values up to fourfold, or 1.5 eV, apart.", "In 94 random steps of this kind, a second search with two to four times the tries found a path more than 0.1 eV lower, or one with no barrier, in 6, where barriers averaged 1.0 eV. Six slower ones hadn't ended, and neither search can find a mechanism that wasn't among its routes.", "In our DFT code, a finer k-mesh moved barriers and reaction energies by under 0.01 eV on average (under 1%), and by 0.17 eV at most.", "Energies are electronic ones, extrapolated to no smearing, with no zero-point, thermal or entropy terms and no spin–orbit coupling. They hold for this slab and coverage, and the slab's size wasn't varied for this case."], "reacting_bonds": {"site_and_mechanism": "GaCl₂ goes to the Ga atom and Cl to the P atom", "bonds_to_form": ["Ga125–Ga2", "Cl126–P3"], "bonds_to_break": ["Ga125–Cl126"]}, "outcome": "One saddle was found on the path.", "values": [{"quantity": "barrier", "definition": "The energy of the saddle less that of the adsorbed complex. The path itself starts 0.29 eV above the latter, and no barrier between those two was calculated.", "eV": null}, {"quantity": "saddle's energy from the gas", "definition": "The energy of the saddle less that of the reactants apart. It's negative where the saddle lies below the gas's level.", "eV": null}, {"quantity": "reverse barrier", "definition": "The energy of the saddle less that of the path's end.", "eV": null}, {"quantity": "adsorption energy", "definition": "The energy of the adsorbed complex less that of the reactants apart. It's negative where the gas binds, before it reacts. Only places near the reacting sites were searched.", "eV": {"r²SCAN+rVV10": -2.11, "HSE06-D3(BJ)": -2.25, "rev-vdW-DF2": -1.85, "RPBE": -1.25}, "agreement": "The slab's 3 methods with dispersion agree on the sign, and span 0.40 eV, or 19% of r²SCAN+rVV10's value. RPBE, without dispersion, has the same sign as r²SCAN+rVV10.", "zero_point_term_to_add_eV": {"r²SCAN+rVV10": 0.02}}, {"quantity": "reaction energy", "definition": "The energy of the path's end less that of the reactants apart. It's negative where the step releases energy. The product is the minimum in which this path ends, and may not be the lowest.", "eV": {"r²SCAN+rVV10": -0.65, "HSE06-D3(BJ)": -0.83, "rev-vdW-DF2": -0.61, "RPBE": 0.21}, "agreement": "The slab's 3 methods with dispersion agree on the sign, and span 0.22 eV, or 34% of r²SCAN+rVV10's value. RPBE, without dispersion, has the opposite sign to r²SCAN+rVV10.", "zero_point_term_to_add_eV": {"r²SCAN+rVV10": 0.01}}, {"quantity": "reaction energy to the lowest product found", "definition": "The same equation's energy, to the lowest product found, which DFT relaxed from a like state that this or another case had reached on the same face. This case's series take this value. Its route or site, before it relaxed: as in the same step on InP. In it Ga2 is bonded to Cl126, Ga11, Ga10 and P3; P3 is bonded to Ga125, Ga15, Ga14 and Ga2; Ga125 is bonded to Cl127, Cl128 and P3; Cl126 is bonded to Ga2.", "eV": {"r²SCAN+rVV10": -1.71, "HSE06-D3(BJ)": -1.92, "rev-vdW-DF2": -1.54, "RPBE": -0.93}, "agreement": "The slab's 3 methods with dispersion agree on the sign, and span 0.38 eV, or 22% of r²SCAN+rVV10's value. RPBE, without dispersion, has the same sign as r²SCAN+rVV10."}], "notes": ["No rate is given, since the barrier or the vibrations that were calculated don't support one.", "HSE06-D3(BJ)'s values, and any that build on them, are less sure for the saddle, where r²SCAN+rVV10's gap is under 0.3 eV, since exact exchange on so few k-points can open a false gap.", "HSE06-D3(BJ)'s exact exchange is on VASP's coarser grid (PRECFOCK = Fast). "], "states": {"about": "All of these are r²SCAN+rVV10's, unless a key names another method. An atom's number is its place in the cell, and a bonded neighbour is any atom within about 1.3 times the sum of the covalent radii, which at a saddle can be a mere contact. Energies count from the surface before the step, with any arriving gas far away. An imaginary wavenumber is from DFT's curvature along a direction that the optimiser's model gave, so its size is roughly a lower limit. An atom's moment is that within its Voronoi cell. A slab's gap and edges are those of the whole thin slab at its k-points, surface states and underside included, so they aren't the material's own. Those points omit Γ, so they can overstate even the slab's gap, and serve only to compare states. Where a molecule has no bound empty level, its LUMO is a state of its box. The dipole is the whole cell's, and is positive where its positive end is on top. Bader's charges are from VASP's smooth valence density, in basins that critic2 found, and in tests lay up to 0.23 e from those of our DFT code (about 6% of Si's, and 10% of H's). ", "in_order": [{"state": "the surface before the step", "is": "a minimum", "bonded_neighbours_Å": {"Ga2": "P3 2.38, Ga11 2.51, Ga10 2.51", "P3": "Ga2 2.38, Ga15 2.38, Ga14 2.39"}, "bader_charges_e": {"Ga2": 0.41, "P3": -0.76}, "gap_eV": {"r²SCAN+rVV10": 1.48, "HSE06-D3(BJ)": 1.94}, "band_edges_from_the_vacuum_eV": {"r²SCAN+rVV10": {"highest_filled": -4.89, "lowest_empty": -3.41}, "HSE06-D3(BJ)": {"highest_filled": -5.05, "lowest_empty": -3.12}}, "dipole_e_Å": -0.29}, {"state": "the arriving gas", "is": "a molecule of GaCl₃", "lengths_Å": {"Ga125–Cl126": 2.1}, "bonded_neighbours_Å": {"Ga125": "Cl127 2.10, Cl128 2.10, Cl126 2.10", "Cl126": "Ga125 2.10"}, "bader_charges_e": {"Ga125": 1.57, "Cl126": -0.53}, "homo_lumo_gap_eV": {"r²SCAN+rVV10": 5.63, "HSE06-D3(BJ)": 6.59}}, {"state": "the adsorbed complex", "is": "a minimum off the path, the lowest that was found with the gas whole, which may lie at another site", "energy_eV": -2.11, "lengths_Å": {"Ga125–Cl126": 2.37, "Ga125–P3": 2.31, "Cl126–Ga2": 2.4}, "bonded_neighbours_Å": {"Ga2": "Cl126 2.40, P3 2.45, Ga11 2.51, Ga10 2.51", "P3": "Ga125 2.31, Ga15 2.40, Ga14 2.40, Ga2 2.45", "Ga125": "Cl128 2.15, Cl127 2.15, Cl126 2.37, P3 2.31", "Cl126": "Ga125 2.37, Ga2 2.40"}, "bader_charges_e": {"Ga2": 0.58, "P3": -0.85, "Ga125": 1.42, "Cl126": -0.6, "sum over the atoms from the gas": -0.38}, "gap_eV": {"r²SCAN+rVV10": 1.49, "HSE06-D3(BJ)": 1.95}, "dipole_e_Å": -1.23, "other_bonds_since_the_reactants": "Ga2–Cl126 and P3–Ga125 formed"}, {"state": "the path's start", "is": "a minimum", "energy_eV": -1.81, "lengths_Å": {"Ga125–Ga2": 2.93, "Cl126–P3": 3.8, "Ga125–Cl126": 2.34}, "other_bonds_since_the_reactants": "Ga2–Cl126 and Ga10–Ga125 formed, and Ga2–Ga10 parted"}, {"state": "the saddle", "is": "a saddle", "energy_eV": 0.28, "lengths_Å": {"Ga125–Ga2": 2.45, "Cl126–P3": 2.5, "Ga125–Cl126": 4.01}, "angles_deg": {"Cl126–Ga125–Ga2": 35, "Ga125–Cl126–P3": 65}, "imaginary_wavenumber_per_cm": 284, "bonded_neighbours_Å": {"Ga2": "P3 2.43, Ga125 2.45, Ga11 2.50, Cl126 2.45", "P3": "Ga15 2.37, Ga2 2.43, Ga14 2.48, Cl126 2.50", "Ga125": "Cl127 2.17, Cl128 2.25, Ga2 2.45, Ga10 2.46", "Cl126": "Ga2 2.45, P3 2.50"}, "bader_charges_e": {"Ga2": 0.49, "P3": -0.38, "Ga125": 0.85, "Cl126": -0.5, "sum over the atoms from the gas": -0.89}, "moments_muB": {"cell": 0.0, "P3": 0.26}, "gap_eV": {"r²SCAN+rVV10": 0.2, "HSE06-D3(BJ)": 0.42}, "dipole_e_Å": -1.32, "other_bonds_since_the_reactants": "Ga10–Ga125 formed, and Ga2–Ga10 parted"}, {"state": "the path's end", "is": "a minimum", "energy_eV": -0.65, "lengths_Å": {"Ga125–Ga2": 2.4, "Cl126–P3": 2.06, "Ga125–Cl126": 4.58}, "bonded_neighbours_Å": {"Ga2": "Ga125 2.40, Ga11 2.51, P3 2.52", "P3": "Cl126 2.06, Ga15 2.41, Ga14 2.49, Ga2 2.52", "Ga125": "Cl127 2.17, Cl128 2.23, Ga2 2.40, Ga10 2.50", "Cl126": "P3 2.06"}, "bader_charges_e": {"Ga2": 0.28, "P3": -0.01, "Ga125": 0.87, "Cl126": -0.57, "sum over the atoms from the gas": -0.95}, "gap_eV": {"r²SCAN+rVV10": 1.19, "HSE06-D3(BJ)": 1.57}, "dipole_e_Å": -1.07, "other_bonds_since_the_reactants": "Ga10–Ga125 formed, and Ga2–Ga10 parted"}]}, "structures": {"about": "Positions in Å of the reacting groups and the atoms that hold them, with the vacuum along +z. The slab is periodic in its plane, so two bonded atoms may be printed a cell apart. The minima and saddles are r²SCAN+rVV10's.", "the path's start": "Ga2 8.04 6.90 15.04; P3 7.77 9.25 15.14; Ga10 5.55 5.80 13.61; Ga11 9.87 5.85 13.72; Ga14 5.92 9.55 13.65; Ga15 9.55 9.56 13.59; Ga125 5.50 5.83 16.05; Cl126 7.51 6.07 17.22; Cl127 4.71 3.89 16.66; Cl128 4.26 7.50 16.70", "the saddle": "Ga2 8.32 6.72 15.49; P3 7.86 9.00 14.78; Ga10 5.38 5.69 13.71; Ga11 10.01 5.88 13.84; Ga14 5.72 9.56 13.67; Ga15 9.77 9.58 13.52; Ga125 6.06 5.98 16.05; Cl126 8.99 8.56 16.97; Cl127 5.44 4.33 17.33; Cl128 4.92 7.85 16.56", "the path's end": "Ga2 8.21 6.63 15.52; P3 7.86 9.04 14.87; Ga10 5.53 5.74 13.73; Ga11 9.87 5.87 13.80; Ga14 5.78 9.53 13.59; Ga15 9.80 9.58 13.55; Ga125 5.99 6.02 16.18; Cl126 7.86 10.17 16.59; Cl127 5.27 4.26 17.24; Cl128 4.71 7.79 16.61"}, "run_times": ["relaxations with the learned potential PET-MAD and D3(BJ) (124 atoms): 49 s on 8 vCPUs (AMD EPYC).", "search for the step's paths with the learned potential PET-MAD and D3(BJ) (128 atoms): 4,533 s on 16 vCPUs (AMD EPYC).", "r²SCAN+rVV10 relaxation in VASP, with the learned potential PET-MAD choosing the steps, 5 runs (124 to 128 atoms): 1,065 to 2,711 s each on 32 vCPUs (AMD EPYC, Intel Xeon).", "r²SCAN+rVV10 single point in VASP, after a rough start in RPBE, 11 runs (124 to 128 atoms): 593 to 7,244 s each on 32 vCPUs (AMD EPYC, Intel Xeon).", "r²SCAN+rVV10 relaxation of a molecule in VASP, with the learned potential PET-MAD choosing the steps (4 atoms): 259 s on 8 vCPUs (AMD EPYC).", "r²SCAN+rVV10 single point of a molecule in VASP, after a rough start in RPBE (4 atoms): 207 s on 8 vCPUs (AMD EPYC).", "r²SCAN+rVV10 search for saddles and their ends in VASP, with the learned potential PET-MAD choosing the steps, 2 runs (128 atoms): 17,604 to 35,875 s each on 32 vCPUs (AMD EPYC, Intel Xeon).", "rev-vdW-DF2 single point in VASP, after a rough start in RPBE, 4 runs (124 to 128 atoms): 684 to 1,231 s each on 16 vCPUs (AMD EPYC, Intel Xeon).", "RPBE single point in VASP, after a rough start in RPBE, 4 runs (124 to 128 atoms): 430 to 784 s each on 16 vCPUs (AMD EPYC, Intel Xeon).", "HSE06-D3(BJ) single point in VASP, after a rough start in RPBE, 5 runs (124 to 128 atoms): 3,054 to 40,200 s each on 32 vCPUs (AMD EPYC, Intel Xeon).", "rev-vdW-DF2 single point of a molecule in VASP, after a rough start in RPBE (4 atoms): 100 s on 8 vCPUs (AMD EPYC).", "RPBE single point of a molecule in VASP, after a rough start in RPBE (4 atoms): 39 s on 8 vCPUs (AMD EPYC).", "HSE06-D3(BJ) single point of a molecule in VASP, after a rough start in RPBE (4 atoms): 54 s on 8 vCPUs (AMD EPYC).", "rev-vdW-DF2 single point in VASP, after a rough start in RPBE (128 atoms): 4,115 s on 32 vCPUs (AMD EPYC).", "RPBE single point in VASP, after a rough start in RPBE (128 atoms): 2,813 s on 32 vCPUs (AMD EPYC).", "r²SCAN+rVV10 force constants by finite differences in VASP, 4 runs (124 to 128 atoms): 13,736 to 53,621 s each on 32 vCPUs (AMD EPYC, Intel Xeon).", "r²SCAN+rVV10 force constants by finite differences in VASP (4 atoms): 1,477 s on 8 vCPUs (AMD EPYC)."]}